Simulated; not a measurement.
{"formula": "Y5Mg4Pd", "space_group": "P4/mmm", "property": "orbital make-up of the electronic states", "method": {"name": "r²SCAN, with Löwdin's projections of the states", "program": "our DFT code", "known_error": "In our tests on 61 crystals, our DFT code and VASP agreed within 0.05 eV on a centre and 1 point on a share nine times in ten, but another choice of orbitals often changes a share by 10 to 60% of itself, and typically moves a centre by 0.1 eV, or by 0.3 for an early metal's d and 0.7 for a metal's p."}, "notes": ["Our DFT code projects the states on free atoms' orbitals, made orthogonal by Löwdin's method, and our own script averages over energy, so counts and shares are approximate.", "A shell's centre is the mean energy of the middle 80% of its filled states, over all its element's atoms, and its marks are the means around their 10% and 90% points. Its count includes its share of the bonds, so a formally empty shell has one too.", "Energies are from the Fermi level, and states are counted down to −12 eV, or −17 for Y 4d. A shell may have gaps between its marks, so its centre is a mean and needn't be a level. Weight in a distant band can pull a mark far out, and the centre too.", "Densities of states are of both spins, and are converged to about 5%, except beside narrow peaks and in dips. Those at the Fermi level are averaged over about 0.1 eV, so beside a steep edge they take in its tail.", "The rest of the states lies in shells that aren't named, such as most elements' outer s, or in no orbital, as between the atoms. Most metals' empty p shells aren't projected on, so their neighbours' counts and shares take in part of that weight.", "The d shell of Y is wide enough to take in part of the neighbours' states, so its weight in the filled states and at the Fermi level can be too high."], "caution": "The crystal's structure or ground state is in some doubt; see the notes after the results.", "structure": {"cell": {"a": 3.684, "c": 19.345}, "sites": [["Y", "1a", 0, 0, 0], ["Y", "2g", 0, 0, 0.2075], ["Y", "2g", 0, 0, 0.4153], ["Mg", "2h", 0.5, 0.5, 0.1041], ["Mg", "2h", 0.5, 0.5, 0.3092], ["Pd", "1d", 0.5, 0.5, 0.5]], "relaxed_in": "r²SCAN", "starting_structure": "a calculated one from the Alexandria database"}, "values": {"filled_shells": {"Y 4d": {"electrons_per_atom": 2.4, "centre_eV": -1.28, "lower_mark_eV": -3.2, "upper_mark_eV": -0.2}, "Pd 4d": {"electrons_per_atom": 9.3, "centre_eV": -3.26, "lower_mark_eV": -3.8, "upper_mark_eV": -2.4}}, "states_at_the_fermi_level_per_eV_per_atom": 0.74, "mean_states_per_eV_per_atom_in_ranges_from_the_fermi_level": {"−1.5 to 0 eV": 0.76, "−0.3 to 0 eV": 0.88, "0 to 0.3 eV": 0.75, "0 to 1.5 eV": 0.82}, "shares_at_the_fermi_level_percent": {"Y 4d": 71, "Pd 4d": 2, "the rest": 27}, "states_at_the_fermi_level_per_eV_per_atom_of_its_element": {"Y 4d": 1.05, "Pd 4d": 0.14}}, "ground_state": {"method": "r²SCAN", "program": "our DFT code", "energy_above_hull_meV_per_atom": 23, "magnetic_order": "ferromagnetic", "kind_of_order_is_decided_in_this_method": false}, "notes_on_the_results": {"notes": ["Within 1.5 eV of the Fermi level the density of states, per eV and atom and averaged over about 0.1 eV, is highest (1.07) at the upper end of that range. Within 1.5 eV of the Fermi level it is lowest (0.44) at the lower end of that range.", "The remaining notes are on the crystal's structure and ground state.", "The magnetic order is undecided, since the lowest states are too close to rank with confidence. DFT often gives a metal weak moments that the real one lacks, so this one's may not be real."]}, "run_times": {"this_property": ["Our DFT code, r²SCAN single point with density of states (10 atoms, 300 k-points, 1,296-point k-mesh for the density of states, spin-polarised): 59 s on 16 vCPUs (AMD EPYC)."]}}